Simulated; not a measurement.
{"formula": "V2Rh3Pt3", "space_group": "P-6m2", "property": "Bader charges", "method": {"name": "r²SCAN, with Bader's analysis of the density", "program": "our DFT code", "known_error": "In our tests on over 100 crystals, our DFT code's and VASP's mean charges of an element differed by 0.01 e in the median, and by about 0.3 e at most, in perchlorates, where our DFT code's match a calculation with all the electrons."}, "notes": ["A Bader charge is not an oxidation state: in a salt it's usually smaller, and in an alloy it also counts how the atoms share the space.", "Our own script averages the atoms' charges, and gives any maximum of the density on a bond between two like atoms of a non-metal or metalloid to those atoms.", "Electrons between the atoms, as in an electride, count as an atom's unless the density has a maximum there.", "The values leave out spin–orbit coupling.", "The remaining notes are on the crystal's structure and ground state.", "r²SCAN can give a metal moments that are too large, or that the real one lacks, and can choose the wrong order."], "caution": "The crystal's structure or ground state is in some doubt; see the notes after the results.", "structure": {"cell": {"a": 5.464, "c": 4.342}, "sites": [["V", "1a", 0, 0, 0], ["V", "1d", "1/3", "2/3", 0.5], ["Rh", "3j", 0.4975, 0.5025, 0], ["Pt", "3k", 0.8342, 0.1658, 0.5]], "relaxed_in": "r²SCAN", "starting_structure": "a calculated one from the Open Quantum Materials Database"}, "values": {"mean_charges_e": {"V": 1.36, "Rh": -0.3, "Pt": -0.61}, "mean_basin_volumes_Å3": {"V": 9.0, "Rh": 14.8, "Pt": 16.6}}, "ground_state": {"method": "r²SCAN", "program": "our DFT code", "energy_above_hull_meV_per_atom": 18, "magnetic_order": "ferrimagnetic", "kind_of_order_is_decided_in_this_method": false}, "notes_on_the_results": {"notes": ["The remaining notes are on the crystal's structure and ground state.", "Another structure of this formula, one from OQMD in space group Pm, lies 17 meV per atom below the crystal.", "The magnetic order is undecided, since the lowest states are too close to rank with confidence."]}, "run_times": {"this_property": ["Our DFT code, r²SCAN single point with Bader charges (8 atoms, 972 k-points, spin-polarised): 4.4 min on 4 vCPUs (Intel Xeon)."]}}